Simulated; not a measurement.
{"material": "amorphous SiO₂/largely crystalline HfO₂ with an oxide layer of 75% Sn and 25% W", "family": "dipole layers between amorphous silica and largely crystalline hafnia", "design": {"dopant": "Sn", "codopant": "W", "share": 25}, "added_cations_1e14_per_cm2": {"Sn": 5.44, "W": 1.81}, "method": "Learned potentials made this structure. NEP89 quenched the two films, and PET-MAD relaxed them, and then, with every mass set to 25 u, melted the middle of the stack at 5000 K, held it at 3200 K for 4.5 ps, cooled it to 1400 K in 9 ps and then to 100 K, and relaxed it. r²SCAN at 500 eV (PAW, Γ point, dipole correction) then relaxed it for up to 12 steps, towards 0.12 eV/Å. Atoms tagged 0 stayed where the potentials put them, and those tagged 2 moved as one body. The undoped stacks' and crystalline oxides' values were calculated beforehand in the DFT code, with the same PAW files. A threshold shift is the vacuum step of a blank, which is the same stack with a layer of HfO₂, less this stack's.", "check_against_measurements": "This method missed its check: for six elements, differences between mean shifts were 0.32 V off, where 0.25 was allowed and predicting no change gives 0.44. That supports a large change's direction, and not its size. The other quantities are unchecked. No measured shift was compared for Sn. No measured shift was compared for W.", "limits": "There is no silicon channel, gate metal or fixed charge, and the layer was put at the interface by hand. The potentials have no explicit long-range electrostatics. PET-MAD's energies favour large dipoles more than r²SCAN's do, so it probably exaggerates differences between layers. The slab's free faces can set its gap. The melt's height is fixed by an assumed volume for each oxide, which the added thickness mostly repeats.", "note": "This is one small glass. Its step scatters from glass to glass by 0.6 to 1.2 V, depending on the layer, so only the mean of many is a prediction. A state's shares are as the DFT code divides it among the atoms, and another division would give other shares.", "zero_of_the_shifts": "The blank only adds HfO₂ to HfO₂, which should shift nothing, yet its vacuum step lies 0.26 ± 0.05 V from that of the stack with no layer, for an unknown cause. So the zero of these shifts is unsure by about that much, and those from the blank were mostly more negative than the measured ones. This layer's mean shift is negative from the blank and positive from the stack with no layer, so the calculation doesn't show which way it moves a threshold.", "threshold_shift_of_all_cells_V": {"mean": -0.111, "standard_error": 0.076, "cells": 116, "mean_from_the_stack_with_no_layer": 0.153}, "r2SCAN": {"vacuum_step_hafnia_less_silica_eV": -1.257, "slab_gap_eV": 2.798, "highest_filled_state_shares": {"O": 0.96, "Si": 0.0, "Hf": 0.04, "W": 0.0, "Sn": 0.0}, "lowest_empty_state_shares": {"O": 0.48, "Si": 0.02, "Hf": 0.02, "W": 0.28, "Sn": 0.2}, "threshold_shift_V": 0.23, "largest_force_left_eV_per_angstrom": 0.132, "dopants": {"Sn": {"effective_coordination_number": 5.08, "oxygen_bond_angstrom": 2.031, "share_of_its_oxygens_on_Si": 0.35, "share_of_its_oxygens_on_Hf": 0.57}, "W": {"effective_coordination_number": 4.85, "oxygen_bond_angstrom": 1.865, "share_of_its_oxygens_on_Si": 0.0, "share_of_its_oxygens_on_Hf": 0.91}}, "Si_O_Si_bridges": 43, "oxygens_on_one_Si": 10, "O_O_bonds": 0}, "structure_from_the_learned_potentials": {"cell_angstrom": [10.5, 10.5, 30.0], "elements": "O Si O Si O O O O O O Si O Si O O O O Si O Si O O O Si O O Si O O O O Si Si Si O O Si O Si O O O O O O O Si Si Si O Si O Si Si O Si O O O O Si O Si Si O O O O O O Si O O Hf O O O O O O O Hf O O Hf O O Hf Hf Hf Hf O O O O O Hf O O O O O Hf O Hf Hf Hf O Hf O Hf Hf O O O Hf O Hf Hf O O O O Hf O O O O O O Hf O O Hf O O Hf O O Hf Hf O O O O O W O O Sn W O O Sn O O Sn Sn O O Sn O O O O O O Sn O O", "tags": "10001100010110110101101110011001111100011100111000100111100001000000010011211212221112221112221121211221212112211211211221221222211222112112221111111111111111111111111111", "positions_angstrom": [[0.985, 3.418, 10.216], [8.499, 0.38, 6.616], [6.005, 5.307, 8.208], [9.253, 5.872, 7.151], [8.898, 2.948, 11.675], [7.035, 3.342, 9.85], [2.183, 1.842, 8.397], [8.112, 10.235, 8.059], [0.698, 2.908, 6.476], [6.861, 8.672, 9.237], [9.8, 2.844, 7.323], [7.608, 6.323, 10.368], [0.98, 1.991, 9.448], [5.594, 0.103, 7.59], [2.949, 3.478, 11.841], [7.512, 9.975, 12.298], [1.512, 9.627, 8.065], [4.407, 9.414, 13.524], [10.091, 1.973, 8.66], [8.121, 7.666, 9.593], [4.655, 4.331, 10.202], [7.318, 10.379, 5.604], [6.305, 0.592, 10.131], [3.87, 4.806, 11.537], [4.964, 10.398, 12.348], [7.854, 5.862, 6.319], [1.434, 7.113, 6.302], [9.99, 10.372, 12.382], [2.639, 8.386, 10.088], [1.994, 0.681, 6.036], [9.397, 4.352, 7.69], [8.924, 9.164, 12.221], [0.776, 0.725, 12.08], [1.365, 3.593, 11.76], [9.102, 8.222, 13.583], [3.538, 8.313, 12.685], [5.011, 2.874, 6.401], [5.503, 6.865, 6.101], [4.252, 7.87, 6.109], [5.497, 8.686, 14.435], [1.088, 7.634, 12.265], [1.064, 0.798, 10.511], [9.069, 6.907, 8.414], [4.816, 9.271, 5.393], [9.037, 8.438, 10.758], [2.984, 6.107, 11.162], [7.317, 3.173, 11.427], [2.5, 8.381, 8.457], [2.096, 2.129, 6.792], [8.59, 2.023, 6.594], [2.572, 7.637, 11.563], [5.71, 4.23, 5.82], [5.738, 3.947, 9.084], [7.524, 6.03, 11.946], [8.944, 5.788, 12.778], [6.341, 0.445, 11.763], [0.679, 4.813, 12.497], [1.685, 7.072, 7.921], [0.053, 6.23, 6.183], [9.991, 10.393, 6.31], [1.025, 9.971, 6.535], [6.864, 4.564, 12.122], [6.66, 10.376, 8.771], [6.28, 5.552, 6.607], [3.852, 8.416, 7.575], [5.303, 1.534, 5.519], [3.381, 3.003, 6.367], [5.571, 2.79, 7.946], [1.128, 8.597, 5.707], [0.707, 2.323, 12.685], [5.718, 0.02, 5.966], [2.946, 6.941, 5.616], [1.04, 0.122, 21.011], [7.121, 7.623, 14.593], [6.383, 9.259, 22.787], [8.46, 8.133, 20.073], [1.019, 5.466, 20.83], [6.38, 4.012, 22.789], [9.173, 5.983, 18.582], [8.133, 3.686, 24.6], [8.132, 8.937, 24.6], [4.63, 5.126, 23.082], [1.196, 4.996, 17.444], [0.649, 8.02, 20.504], [10.012, 2.018, 20.604], [9.881, 9.26, 22.784], [1.139, 1.244, 24.547], [8.131, 10.375, 23.074], [4.021, 5.044, 14.833], [2.785, 1.087, 20.316], [7.923, 4.043, 19.284], [9.884, 1.285, 22.593], [4.633, 1.244, 24.547], [2.879, 4.013, 22.79], [4.707, 0.533, 20.815], [6.595, 2.29, 18.843], [4.633, 10.374, 23.075], [2.534, 10.386, 18.79], [1.13, 3.684, 24.607], [1.97, 7.297, 18.417], [4.531, 5.135, 12.943], [6.382, 6.536, 22.598], [2.881, 7.79, 24.179], [5.899, 5.987, 15.035], [2.881, 2.537, 24.174], [6.684, 1.004, 20.38], [9.882, 2.539, 24.175], [9.508, 8.976, 18.02], [9.963, 9.599, 19.94], [1.127, 8.937, 24.601], [1.132, 5.124, 23.082], [9.595, 6.552, 20.436], [2.35, 6.214, 14.807], [2.884, 1.29, 22.587], [8.363, 0.037, 20.998], [1.624, 4.147, 19.306], [4.627, 3.684, 24.603], [2.457, 7.093, 20.499], [3.071, 10.499, 16.913], [9.885, 4.009, 22.788], [8.124, 1.247, 24.544], [8.038, 2.597, 20.734], [1.138, 6.496, 24.551], [1.13, 10.376, 23.074], [4.254, 7.689, 19.989], [2.886, 6.54, 22.595], [2.88, 9.264, 22.792], [9.881, 6.536, 22.597], [8.133, 6.496, 24.553], [8.322, 3.961, 17.2], [4.83, 6.333, 18.658], [6.38, 1.286, 22.588], [4.633, 8.933, 24.6], [6.382, 7.788, 24.179], [5.859, 4.643, 18.846], [0.349, 7.143, 15.967], [9.882, 7.792, 24.176], [1.468, 2.656, 20.679], [3.246, 2.749, 18.957], [6.38, 2.538, 24.172], [8.134, 5.126, 23.08], [4.632, 6.493, 24.557], [10.022, 3.666, 19.373], [3.249, 5.364, 19.68], [3.068, 3.342, 14.603], [9.974, 0.883, 19.072], [2.102, 6.97, 16.654], [5.294, 3.764, 16.155], [7.941, 3.242, 14.442], [7.113, 4.502, 15.681], [7.699, 8.684, 18.056], [3.784, 6.014, 16.901], [6.88, 10.06, 18.818], [9.814, 5.39, 16.788], [6.48, 2.0, 12.165], [7.483, 8.885, 16.297], [4.959, 2.855, 17.897], [2.626, 1.513, 14.31], [2.803, 8.549, 16.27], [4.643, 1.087, 17.11], [9.438, 3.864, 13.346], [8.142, 5.251, 20.935], [10.375, 4.858, 14.854], [1.755, 1.109, 16.025], [6.77, 7.216, 12.666], [3.807, 10.442, 14.679], [6.565, 7.246, 18.212], [0.249, 6.61, 13.738], [2.074, 0.273, 12.881], [8.267, 6.223, 15.735]]}, "structure_after_r2SCAN": {"cell_angstrom": [10.5, 10.5, 30.0], "elements": "O Si O Si O O O O O O Si O Si O O O O Si O Si O O O Si O O Si O O O O Si Si Si O O Si O Si O O O O O O O Si Si Si O Si O Si Si O Si O O O O Si O Si Si O O O O O O Si O O Hf O O O O O O O Hf O O Hf O O Hf Hf Hf Hf O O O O O Hf O O O O O Hf O Hf Hf Hf O Hf O Hf Hf O O O Hf O Hf Hf O O O O Hf O O O O O O Hf O O Hf O O Hf O O Hf Hf O O O O O W O O Sn W O O Sn O O Sn Sn O O Sn O O O O O O Sn O O", "tags": "10001100010110110101101110011001111100011100111000100111100001000000010011211212221112221112221121211221212112211211211221221222211222112112221111111111111111111111111111", "positions_angstrom": [[1.031, 3.461, 10.167], [8.499, 0.38, 6.616], [6.005, 5.307, 8.208], [9.253, 5.872, 7.151], [8.957, 3.013, 11.628], [7.045, 3.361, 9.842], [2.183, 1.842, 8.397], [8.112, 10.235, 8.059], [0.698, 2.908, 6.476], [6.838, 8.685, 9.223], [9.8, 2.844, 7.323], [7.568, 6.36, 10.337], [0.988, 2.017, 9.442], [5.594, 0.103, 7.59], [2.983, 3.52, 11.84], [7.444, 9.964, 12.261], [1.512, 9.627, 8.065], [4.403, 9.511, 13.514], [10.091, 1.973, 8.66], [8.105, 7.684, 9.562], [4.67, 4.355, 10.202], [7.318, 10.379, 5.604], [6.296, 0.621, 10.111], [3.915, 4.842, 11.547], [4.924, 10.517, 12.337], [7.854, 5.862, 6.319], [1.434, 7.113, 6.302], [9.887, 10.511, 12.275], [2.669, 8.402, 10.078], [1.994, 0.681, 6.036], [9.397, 4.352, 7.69], [8.893, 9.243, 12.14], [0.732, 0.805, 12.089], [1.407, 3.67, 11.706], [9.123, 8.318, 13.496], [3.559, 8.396, 12.672], [5.011, 2.874, 6.401], [5.503, 6.865, 6.101], [4.252, 7.87, 6.109], [5.517, 8.802, 14.409], [1.117, 7.715, 12.243], [1.116, 0.864, 10.541], [9.069, 6.907, 8.414], [4.816, 9.271, 5.393], [9.027, 8.483, 10.704], [3.043, 6.158, 11.203], [7.375, 3.205, 11.409], [2.5, 8.381, 8.457], [2.096, 2.129, 6.792], [8.59, 2.023, 6.594], [2.606, 7.688, 11.564], [5.71, 4.23, 5.82], [5.738, 3.947, 9.084], [7.533, 6.064, 11.911], [9.004, 5.841, 12.642], [6.321, 0.496, 11.74], [0.735, 4.913, 12.398], [1.685, 7.072, 7.921], [0.053, 6.23, 6.183], [9.991, 10.393, 6.31], [1.025, 9.971, 6.535], [6.924, 4.584, 12.123], [6.66, 10.376, 8.771], [6.28, 5.552, 6.607], [3.852, 8.416, 7.575], [5.303, 1.534, 5.519], [3.381, 3.003, 6.367], [5.571, 2.79, 7.946], [1.128, 8.597, 5.707], [0.727, 2.419, 12.668], [5.718, 0.02, 5.966], [2.946, 6.941, 5.616], [1.087, 0.537, 20.897], [7.135, 7.739, 14.562], [6.419, 9.644, 22.634], [8.63, 8.408, 20.031], [1.138, 5.848, 20.738], [6.417, 4.397, 22.636], [9.326, 6.749, 18.218], [8.17, 4.071, 24.446], [8.169, 9.322, 24.447], [4.667, 5.511, 22.929], [1.238, 5.099, 17.252], [0.745, 8.379, 20.363], [10.055, 2.51, 20.504], [9.918, 9.645, 22.631], [1.176, 1.629, 24.394], [8.168, 10.76, 22.921], [4.124, 5.058, 14.82], [2.817, 1.454, 20.192], [7.81, 4.305, 19.233], [9.921, 1.67, 22.44], [4.67, 1.629, 24.393], [2.916, 4.398, 22.636], [4.73, 0.846, 20.661], [6.678, 2.417, 18.637], [4.67, 10.759, 22.922], [2.488, 10.629, 18.778], [1.166, 4.069, 24.454], [1.938, 7.227, 18.35], [4.624, 5.133, 12.937], [6.418, 6.921, 22.444], [2.918, 8.175, 24.026], [5.952, 6.101, 15.09], [2.918, 2.922, 24.021], [6.716, 1.171, 20.181], [9.919, 2.924, 24.022], [9.596, 9.436, 17.972], [10.048, 9.98, 19.86], [1.164, 9.322, 24.448], [1.168, 5.509, 22.928], [9.755, 6.751, 20.207], [2.536, 6.284, 14.795], [2.921, 1.675, 22.434], [8.387, 0.326, 20.868], [1.789, 4.567, 19.203], [4.664, 4.069, 24.45], [2.548, 7.496, 20.39], [3.068, 10.582, 16.928], [9.922, 4.394, 22.635], [8.161, 1.632, 24.391], [8.022, 2.887, 20.598], [1.174, 6.881, 24.398], [1.167, 10.761, 22.921], [4.253, 8.095, 19.659], [2.923, 6.925, 22.442], [2.917, 9.649, 22.639], [9.918, 6.921, 22.444], [8.17, 6.881, 24.399], [8.366, 4.302, 17.202], [4.893, 6.543, 18.587], [6.417, 1.671, 22.435], [4.67, 9.318, 24.447], [6.419, 8.173, 24.026], [5.818, 4.739, 18.751], [0.478, 7.32, 15.758], [9.919, 8.177, 24.023], [1.524, 3.077, 20.504], [3.289, 3.062, 18.806], [6.416, 2.924, 24.019], [8.17, 5.511, 22.926], [4.669, 6.878, 24.403], [10.018, 4.31, 19.377], [3.449, 5.654, 19.81], [3.102, 3.379, 14.631], [10.003, 1.347, 19.028], [2.187, 7.009, 16.543], [5.44, 3.771, 16.008], [8.115, 3.288, 14.438], [7.222, 4.595, 15.572], [7.9, 8.721, 18.103], [3.84, 6.0, 16.912], [6.935, 10.093, 18.747], [9.879, 5.621, 16.672], [6.554, 2.031, 12.158], [7.629, 8.777, 16.321], [5.004, 2.991, 17.775], [2.578, 1.573, 14.334], [2.986, 8.587, 16.37], [4.606, 1.212, 17.078], [9.551, 3.939, 13.28], [8.146, 5.639, 20.739], [10.495, 4.971, 14.759], [1.711, 1.138, 16.028], [6.784, 7.228, 12.659], [3.795, 10.527, 14.664], [6.714, 7.276, 18.343], [0.131, 6.759, 13.651], [1.932, 0.284, 12.987], [8.408, 6.279, 15.413]]}, "run_times": ["melt and quench of 2 cells with the learned potential PET-MAD, 64 runs (170 atoms): 2,104 to 5,144 s each on 4 vCPUs (AMD EPYC, Intel Xeon).", "r²SCAN relaxation, 128 runs (170 atoms): 124 to 938 s each on 16 vCPUs (AMD EPYC, Intel Xeon).", "HSE06 single point, 3 runs (170 atoms): 432 to 1,078 s each on 16 vCPUs (AMD EPYC, Intel Xeon)."]}